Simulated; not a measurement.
{"formula": "Sn2P2O7", "space_group": "P-1", "property": "electric field gradients and quadrupole couplings", "method": {"name": "r²SCAN", "program": "dft", "known_error": "In our tests on 74 crystals, 83 quadrupole couplings of various elements lay typically 10% from the measured ones, and within 25% four times in five, though small ones can be far off."}, "notes": ["The gradients are for atoms at rest. Vzz is the tensor's principal value of largest size. A coupling is the size of eQVzz/h, for the isotope's tabulated quadrupole moment Q (Stone, IAEA, INDC(NDS)-0833, 2021). A site's number counts its element's sites in the structure's order.", "Spin–orbit coupling is left out, which can move the gradients at and beside Sn. In our tests it moved some heavy elements' by next to nothing, and Bi's in Bi₂Se₃ by over half.", "The remaining notes are on the crystal's structure and ground state.", "A crystal with this formula and space group has been made, but this one began from another, predicted structure, and needn't have the same arrangement of atoms.", "The gap in r²SCAN is typically 20 to 30% too narrow, by our tests."], "caution": "Some of these results are doubtful; see the notes after them.", "structure": {"cell": {"a": 7.139, "b": 6.998, "c": 14.286, "alpha": 79.89, "beta": 107.61, "gamma": 89.55}, "sites": [["Sn", "2i", 0.1747, 0.267, 0.1144], ["Sn", "2i", 0.1971, 0.6881, 0.3638], ["Sn", "2i", 0.2804, 0.3189, 0.8486], ["Sn", "2i", 0.3737, 0.8551, 0.6286], ["P", "2i", 0.2319, 0.797, 0.0604], ["P", "2i", 0.1387, 0.2074, 0.4366], ["P", "2i", 0.3107, 0.41, 0.5979], ["P", "2i", 0.3846, 0.7861, 0.8915], ["O", "2i", 0.0559, 0.6736, 0.0274], ["O", "2i", -0.0677, 0.1521, 0.3911], ["O", "2i", 0.2557, 0.4518, 0.6858], ["O", "2i", 0.1767, 0.9654, 0.1017], ["O", "2i", 0.1377, 0.2908, 0.5372], ["O", "2i", 0.2898, 0.8886, 0.962], ["O", "2i", 0.2598, 0.6176, 0.8642], ["O", "2i", 0.2089, 0.3732, 0.3738], ["O", "2i", 0.3108, 0.6052, 0.5274], ["O", "2i", 0.4082, 0.6664, 0.1307], ["O", "2i", 0.2837, 0.0296, 0.4728], ["O", "2i", 0.4033, 0.2857, 0.0409], ["O", "2i", 0.4998, 0.2842, 0.6235], ["O", "2i", 0.3813, 0.9432, 0.8048]], "relaxed_in": "r²SCAN", "starting_structure": "a calculated one from the Materials Project"}, "values": {"sites": {"Sn1": {"Vzz_1e21_V_per_m2": -22.8, "asymmetry": 0.39}, "Sn2": {"Vzz_1e21_V_per_m2": -23.2, "asymmetry": 0.4}, "Sn3": {"Vzz_1e21_V_per_m2": -20.3, "asymmetry": 0.33}, "Sn4": {"Vzz_1e21_V_per_m2": -20.8, "asymmetry": 0.55}, "P1": {"Vzz_1e21_V_per_m2": 5.38, "asymmetry": 0.2}, "P2": {"Vzz_1e21_V_per_m2": 6.63, "asymmetry": 0.05}, "P3": {"Vzz_1e21_V_per_m2": 4.79, "asymmetry": 0.66}, "P4": {"Vzz_1e21_V_per_m2": 5.83, "asymmetry": 0.66}, "O1": {"Vzz_1e21_V_per_m2": 9.32, "asymmetry": 0.58, "Vzz_axis": "at 14° to its shortest bond (to P)", "isotope": "17O", "quadrupole_coupling_size_MHz": 5.77, "highest_NQR_line_MHz": 1.64}, "O2": {"Vzz_1e21_V_per_m2": 11.2, "asymmetry": 0.24, "Vzz_axis": "towards a neighbouring P", "isotope": "17O", "quadrupole_coupling_size_MHz": 6.94, "highest_NQR_line_MHz": 2.06}, "O3": {"Vzz_1e21_V_per_m2": 8.64, "asymmetry": 0.23, "Vzz_axis": "towards a neighbouring P", "isotope": "17O", "quadrupole_coupling_size_MHz": 5.35, "highest_NQR_line_MHz": 1.59}, "O4": {"Vzz_1e21_V_per_m2": 10.7, "asymmetry": 0.25, "Vzz_axis": "towards a neighbouring P", "isotope": "17O", "quadrupole_coupling_size_MHz": 6.64, "highest_NQR_line_MHz": 1.97}, "O5": {"Vzz_1e21_V_per_m2": 12.3, "asymmetry": 0.56, "Vzz_axis": "at 27° to its shortest bond (to P)", "isotope": "17O", "quadrupole_coupling_size_MHz": 7.58, "highest_NQR_line_MHz": 2.16}, "O6": {"Vzz_1e21_V_per_m2": 13.0, "asymmetry": 0.41, "Vzz_axis": "at 25° to its shortest bond (to P)", "isotope": "17O", "quadrupole_coupling_size_MHz": 8.07, "highest_NQR_line_MHz": 2.35}, "O7": {"Vzz_1e21_V_per_m2": 9.91, "asymmetry": 0.33, "Vzz_axis": "towards a neighbouring P", "isotope": "17O", "quadrupole_coupling_size_MHz": 6.13, "highest_NQR_line_MHz": 1.8}, "O8": {"Vzz_1e21_V_per_m2": 10.1, "asymmetry": 0.36, "Vzz_axis": "at 13° to its shortest bond (to P)", "isotope": "17O", "quadrupole_coupling_size_MHz": 6.25, "highest_NQR_line_MHz": 1.83}, "O9": {"Vzz_1e21_V_per_m2": 9.04, "asymmetry": 0.86, "Vzz_axis": "towards a neighbouring P", "isotope": "17O", "quadrupole_coupling_size_MHz": 5.59, "highest_NQR_line_MHz": 1.51}, "O10": {"Vzz_1e21_V_per_m2": 9.69, "asymmetry": 0.48, "Vzz_axis": "at 14° to its shortest bond (to P)", "isotope": "17O", "quadrupole_coupling_size_MHz": 6.0, "highest_NQR_line_MHz": 1.73}, "O11": {"Vzz_1e21_V_per_m2": 8.91, "asymmetry": 0.63, "Vzz_axis": "at 12° to its shortest bond (to P)", "isotope": "17O", "quadrupole_coupling_size_MHz": 5.52, "highest_NQR_line_MHz": 1.55}, "O12": {"Vzz_1e21_V_per_m2": 8.96, "asymmetry": 0.91, "Vzz_axis": "towards a neighbouring P", "isotope": "17O", "quadrupole_coupling_size_MHz": 5.55, "highest_NQR_line_MHz": 1.49}, "O13": {"Vzz_1e21_V_per_m2": 9.72, "asymmetry": 0.42, "Vzz_axis": "towards a neighbouring P", "isotope": "17O", "quadrupole_coupling_size_MHz": 6.02, "highest_NQR_line_MHz": 1.75}, "O14": {"Vzz_1e21_V_per_m2": 7.77, "asymmetry": 0.47, "Vzz_axis": "towards a neighbouring P", "isotope": "17O", "quadrupole_coupling_size_MHz": 4.81, "highest_NQR_line_MHz": 1.39}}}, "ground_state": {"method": "r²SCAN", "program": "dft", "energy_above_hull_meV_per_atom": 25, "magnetic_order": "none"}, "notes_on_the_results": {"notes": ["By Löwdin's projections, O2's p orbital along the axis of Vzz holds 1.51 electrons, and the two across it 1.80 each on average; O5's p orbital along the axis of Vzz holds 1.48 electrons, and the two across it 1.80 each on average; O6's p orbital along the axis of Vzz holds 1.48 electrons, and the two across it 1.80 each on average. These counts move charge from anions to cations, so they compare only between sites with like neighbours, and to about 0.03 electron. In our tests such counts followed large changes of a gradient, but not always those of about 10%.", "Where the asymmetry is near 1, Vzz's sign and axis say little.", "The remaining notes are on the crystal's structure and ground state.", "The crystal's relaxation moved far from the starting structure.", "The crystal lies 25 meV per atom above another structure of this formula, a measured one (COD 4000542) in space group P-1 too but with its atoms arranged differently."]}, "run_times": {"this_property": ["r²SCAN single point with electric field gradients (44 atoms, 72 k-points): 36 s on 16 vCPUs (Intel Xeon).", "r²SCAN single point (44 atoms, 72 k-points): 73 s on 16 vCPUs (Intel Xeon).", "Together these used 29 vCPU-minutes."]}}